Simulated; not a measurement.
{"formula": "LaPtGa", "space_group": "P-6m2", "property": "orbital make-up of the electronic states", "method": {"name": "r²SCAN, with Löwdin's projections of the states", "program": "our DFT code", "known_error": "In our tests on 61 crystals, our DFT code and VASP agreed within 0.05 eV on a centre and 1 point on a share nine times in ten, but another choice of orbitals often changes a share by 10 to 60% of itself, and typically moves a centre by 0.1 eV, or by 0.3 for an early metal's d and 0.7 for a metal's p."}, "notes": ["Our DFT code projects the states on free atoms' orbitals, made orthogonal by Löwdin's method, and our own script averages over energy, so counts and shares are approximate.", "A shell's centre is the mean energy of the middle 80% of its filled states, over all its element's atoms, and its marks are the means around their 10% and 90% points. Its count includes its share of the bonds, so a formally empty shell has one too.", "Energies are from the Fermi level, and states are counted down to −12 eV, or −17 for La 5d, Ga 4s and Ga 4p. A shell may have gaps between its marks, so its centre is a mean and needn't be a level. Weight in a distant band can pull a mark far out, and the centre too.", "Densities of states are of both spins, and are converged to about 5%, except beside narrow peaks and in dips. Those at the Fermi level are averaged over about 0.1 eV, so beside a steep edge they take in its tail.", "The rest of the states lies in shells that aren't named, such as most elements' outer s, or in no orbital, as between the atoms. Most metals' empty p shells aren't projected on, so their neighbours' counts and shares take in part of that weight.", "The d shell of La is wide enough to take in part of the neighbours' states, so its weight in the filled states and at the Fermi level can be too high.", "The f shell of La is empty in the free atom, so its count is mixed in from other states, and its weight in the filled states and at the Fermi level depends much on the projection.", "These states are calculated without spin–orbit coupling, which would split Pt 5d."], "caution": "The crystal's structure or ground state is in some doubt; see the notes after the results.", "structure": {"cell": {"a": 4.441, "c": 4.014}, "sites": [["La", "1a", 0, 0, 0], ["Pt", "1d", "1/3", "2/3", 0.5], ["Ga", "1f", "2/3", "1/3", 0.5]], "relaxed_in": "r²SCAN", "starting_structure": "a calculated one from the Alexandria database"}, "values": {"filled_shells": {"La 5d": {"electrons_per_atom": 2.0, "centre_eV": -2.72, "lower_mark_eV": -6.5, "upper_mark_eV": -0.4}, "La 4f": {"electrons_per_atom": 0.2, "centre_eV": -1.88, "lower_mark_eV": -4.3, "upper_mark_eV": -0.2}, "Pt 5d": {"electrons_per_atom": 9.0, "centre_eV": -3.35, "lower_mark_eV": -4.4, "upper_mark_eV": -2.2}, "Ga 4s": {"electrons_per_atom": 1.2, "centre_eV": -6.49, "lower_mark_eV": -7.7, "upper_mark_eV": -1.8}, "Ga 4p": {"electrons_per_atom": 2.1, "centre_eV": -2.42, "lower_mark_eV": -4.6, "upper_mark_eV": -0.3}}, "states_at_the_fermi_level_per_eV_per_atom": 0.59, "mean_states_per_eV_per_atom_in_ranges_from_the_fermi_level": {"−1.5 to 0 eV": 0.53, "−0.3 to 0 eV": 0.64, "0 to 0.3 eV": 0.68, "0 to 1.5 eV": 0.75}, "shares_at_the_fermi_level_percent": {"Ga 4p": 40, "La 5d": 31, "Pt 5d": 14, "La 4f": 6, "Ga 4s": 3, "the rest": 6}, "states_at_the_fermi_level_per_eV_per_atom_of_its_element": {"La 5d": 0.54, "La 4f": 0.11, "Pt 5d": 0.24, "Ga 4s": 0.054, "Ga 4p": 0.72}}, "ground_state": {"method": "r²SCAN", "program": "our DFT code", "energy_above_hull_meV_per_atom": 26, "magnetic_order": "none"}, "notes_on_the_results": {"notes": ["Within 1.5 eV of the Fermi level the density of states, per eV and atom and averaged over about 0.1 eV, is highest (0.99) at +0.50 eV. Within 1.5 eV of the Fermi level it is lowest (0.24) at −1.30 eV.", "The remaining notes are on the crystal's structure and ground state.", "The crystal lies 26 meV per atom above another structure of this formula, one from the Materials Project in space group Pnma."]}, "run_times": {"this_property": ["Our DFT code, r²SCAN single point with density of states (3 atoms, 9×9×9 k-mesh, 4,624-point k-mesh for the density of states): 59 s on 4 vCPUs (Intel Xeon)."]}}